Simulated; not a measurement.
{"formula": "C2H5NaO6P2Zn", "space_group": "P2_1/c", "property": "point defect", "of": {"defect": "N on O's site", "site": ["O", "4e", 0.3802, 0.5425, 0.0753]}, "method": {"name": "HSE06 supercell at one k-point, with the atoms held where r²SCAN+rVV10 left them after a search in PBEsol, and corrected for its size", "program": "VASP 6.6.1, with our DFT code for the band gap and the permittivities, and pydefect 0.10.1 for the correction"}, "notes": ["Only the nearest neighbours are listed, so longer bonds may be left out.", "The remaining notes are on the crystal's structure and ground state.", "The gap in r²SCAN+rVV10 is typically 20 to 30% too narrow, by our tests."], "caution": "Some of these results are doubtful; see the notes after them.", "structure": {"cell": {"a": 5.235, "b": 16.1, "c": 9.866, "beta": 120.79}, "sites": [["Na", "4e", 0.2431, 0.1501, 0.3197], ["Zn", "4e", 0.4801, 0.6882, 0.3931], ["H", "4e", 0.0944, 0.5623, 0.5933], ["H", "4e", 0.2216, 0.6097, 0.7775], ["H", "4e", 0.2348, 0.5122, 0.9753], ["H", "4e", 0.2665, 0.1233, 0.675], ["H", "4e", 0.3825, 0.093, 0.869], ["C", "4e", 0.2525, 0.6078, 0.6759], ["C", "4e", 0.4265, 0.0842, 0.7727], ["P", "4e", 0.1563, 0.7082, 0.5811], ["P", "4e", 0.3345, 0.5231, 0.2192], ["O", "4e", 0.0152, 0.5382, 0.1723], ["O", "4e", 0.1478, 0.2355, 0.9459], ["O", "4e", 0.1476, 0.7005, 0.4231], ["O", "4e", 0.3802, 0.5425, 0.0753], ["O", "4e", 0.3987, 0.7309, 0.19], ["O", "4e", 0.4336, 0.0756, 0.1447]], "relaxed_in": "r²SCAN+rVV10", "starting_structure": "a measured one from the Crystallography Open Database"}, "values": {"host_band_gap_eV": 6.58, "stable_charges": [1, 0, -1], "transition_levels": [{"charges": "+1/0", "above_valence_band_eV": 0.63, "below_conduction_band_eV": 5.95}, {"charges": "0/-1", "above_valence_band_eV": 3.2, "below_conduction_band_eV": 3.38}]}, "ground_state": {"method": "r²SCAN+rVV10", "program": "our DFT code", "energy_above_hull_meV_per_atom": 30, "magnetic_order": "none"}, "notes_on_the_results": {"notes": ["Charges from +1 to −1 were calculated, in a supercell of 136 atoms whose images lie 9.9 Å apart. There, at one mean-value k-point, away from Γ, VASP relaxed eleven defect structures with PBEsol, and then, with r²SCAN+rVV10, the best at each charge that the defect held. A relaxation stops, often at its first step in the second functional, once it is predicted to gain under 4 meV more in the first or 8 meV in the second, and that gain is counted. One that runs out of steps may have up to 50 meV left. The size correction (after Kumagai and Oba) uses a static permittivity of 4.7 to 5.1 by axis. Of three sites it is on the one that is lowest at a charge of −1, by 0.14 and 0.15 eV in PBEsol. Its other charges were started only there, and on another site its levels may differ. Of the six sites that O has, only three were calculated.", "VASP then ran HSE06 on three of the defect's structures and on the perfect cell, with the atoms held. Those are the states that were stable in r²SCAN or might become so, and the hybrid hasn't tested any other charge. The valence-band top is the perfect cell's highest level, moved by r²SCAN's step from its k-point to the true top, and the gap of 6.6 eV is HSE06's by our DFT code.", "As the Fermi level rises through the gap, the defect's charge goes from +1 to 0, then −1. (+1/0) lies 0.63 eV above the valence-band top and 5.95 eV below the conduction-band bottom. (0/−1) lies 3.20 eV above the valence-band top and 3.38 eV below the conduction-band bottom.", "Counting from the valence-band top, the study from r²SCAN+rVV10's energies, in the same gap, has (+1/0) at 0.44 eV; (0/−1) at 3.20 eV.", "At a charge of −1, it has 1 H at 1.02 Å, where O had 1 H at 1.01 Å. At a charge of 0, with one unpaired electron and 80% of the atoms' spin on one N, it has 1 H at 1.03 Å, where O had 1 H at 1.01 Å. At a charge of +1, it has 1 H at 1.06 Å, where O had 1 H at 1.01 Å, and lies 0.4 Å off the site, and one O atom has moved 0.7 Å towards the defect's site.", "At a charge of +1, HSE06 leaves a force of 0.7 eV/Å, net of any in the perfect cell, on an atom, so that state might gain up to some tenths of an eV by relaxing.", "In the study in r²SCAN, the last hole at a charge of +1 is bound hardly more deeply, if at all, than one that traps itself in the perfect crystal, which gains 1.23 eV with its self-interaction avoided. So it may belong or pass to the host, and that charge may not be stable. HSE06 often makes so wide a gap too narrow, by a few tenths of an eV or, in the widest, by over 2 eV, so levels may lie further from one edge or both than is given, and one just inside the true gap may be missed."], "on_the_method": {"known_error": "Only two deep acceptors' levels were checked, which were 0.06 and 0.13 eV deeper than measured."}}, "run_times": {"this_property": ["Our DFT code, r²SCAN single point, 2 runs (68 atoms): 12 s (12 k-points) and 19 s (56 k-points) on 16 vCPUs (AMD EPYC).", "Our DFT code, r²SCAN single point with band energies, 4 runs (68 atoms): from 13 s (12 k-points, bands at 10 k-points) to 31 s (30 k-points, bands at 4 k-points) on 16 vCPUs, summing to 86 s.", "Our DFT code, HSE06 single point (68 atoms, 8 k-points): 3.2 min on 32 vCPUs (Intel Xeon).", "Our DFT code, r²SCAN DFPT Γ-point phonons, permittivity and Born charges with their ground state (68 atoms, 12 k-points, further k-points of its own for the field's response): 5.5 min on 16 vCPUs (Intel Xeon).", "pydefect, finite-size charge corrections, 12 runs: 2 to 4 s each on 4 vCPUs (AMD EPYC), summing to 34 s.", "Its runs, timed or not, include those on the perfect crystal, and the semilocal search for the defect's structures."]}}